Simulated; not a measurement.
{"fragment": "AlH", "formula": "AlH", "face": "Rh(111)", "about": "Part of a network of reactions for the thermal atomic layer deposition of Rh on itself. The slab was cut from the crystal at rev-vdW-DF2's lattice (a = 3.811 Å), and is 6.6 Å thick, with its lowest 50% of atoms held. In rev-vdW-DF2's tests of this slab with Cl, CO and an adatom, a finer k-mesh than the energies' moved an energy of adsorption by up to 0.01 eV (0.6%), a wider cell (where the site was the same) by 0.04 eV (2.1%), and more held layers by 0.06 eV (3.0%), where the percentages are of those energies' mean size. The clean slab has no moment in rev-vdW-DF2, but r²SCAN+rVV10 has a magnetic state that is 3 meV an atom lower, which isn't used.", "method": "Plane-wave PAW DFT. rev-vdW-DF2 made the structures and vibrations, from starts that learned potentials proposed, and r²SCAN+rVV10, optB88-vdW and RPBE are single points on those structures. optB88-vdW is close kin to rev-vdW-DF2, so their agreement shows little, and RPBE has no dispersion, so it binds large fragments too weakly. A star marks what is adsorbed. Each fragment is alone in its cell on a clean face, where a film that grows is crowded and rough. Energies are electronic, with no zero-point energy unless they say so. The slab is Rh64, with its lowest 32 atoms held, in a cell of 1.01 nm² by 22.5 Å, with a dipole correction. Its k-mesh is 2×2 shifted for structures and 3×3 shifted for energies, which are extrapolated from a Gaussian smearing of 0.2 eV. Each energy had a search for lower electronic states. rev-vdW-DF2's also tested for a magnet, and the other methods have spin only where it found one. Free molecules and solids were relaxed in rev-vdW-DF2 too, in cells and meshes of their own, and each method has one cutoff for them and the slab. Atoms count as bonded within 1.22 times the sum of their covalent radii plus 0.1 Å, and hollows of different stacking aren't told apart. Wavenumbers are with the slab held still, so by the reduced mass the stretch of a bond to one of its atoms is too low, by up to about half where that atom is much the lighter.", "search": "The learned potential PET-MAD relaxed 32 starts, which were made by docking it at random sites. It then tried 16 changes to the lowest. Another learned potential relaxed 48 more starts. DFT relaxed 2 of the proposed structures.", "known_errors": ["Against 9 binding energies of H, O and small molecules on Ru, Rh and Ir, derived from measurements, the mean absolute error was 0.33 eV (29% of the mean size) in rev-vdW-DF2, 0.49 (43%) in r²SCAN+rVV10, 0.33 (29%) in optB88-vdW and 0.29 (25%) in RPBE. In rev-vdW-DF2, all of them were too strong. RPBE's error is mostly that of NH₃ and two alkanes, which it binds too weakly or not at all. In rev-vdW-DF2, 7 differences between them of over 0.2 eV (0.61 on average) were 25% off, and 100% had the right sign. So rev-vdW-DF2 missed our pass mark (0.2 eV and 25%, with differences under 50% off and 85% right in sign). Trends between faces are barely tested. No measured case had a halogen, a precursor or a large ligand, or was on Mo or a compound.", "In all 26 whole reactions that were checked against tabulated enthalpies (of metal halides, carbonyls and RuO₄), all four methods put the way from the gaseous precursor to the film too far uphill, by a mean 1.6 to 1.9 eV a molecule (47% to 57% of the mean size). Their spread doesn't show this error, and how it's shared among the steps is unknown.", "A random 75 early fragments were searched again, about three times as hard and from another seed. In rev-vdW-DF2 that found a state over 0.1 eV lower (3% of a mean formation energy) in 6 of them, by at most 0.8 eV. The larger ones among them had had about 50 to 65 starts on PET-MAD, where later ones have 112."], "first_starts_that_became_something_else_on_PET-MAD": {"Al* + H*": 18}, "formation_energy_eV": {"reaction": "Al(solid) + 0.5 H2(g) → AlH*", "rev-vdW-DF2": -1.44, "r²SCAN+rVV10": -1.49, "optB88-vdW": -1.54, "RPBE": -1.12, "range": "0.42 eV, 30% of their mean size (0.10 eV without RPBE)", "signs": "agree"}, "in_rev-vdW-DF2": {"bonded": "Al to 3 Rh", "bonds_to_the_slab_Å": {"Al1–Rh(s)": [2.47, 2.47, 2.47]}, "own_bonds_Å": {"Al1–H2": 1.59}, "bader_charge_e": 1.22, "bader_charges_e": {"Al1": 1.89, "H2": -0.67}, "work_function_eV": {"clean": 5.43, "with_it": 5.4}, "d_band_centre_of_the_bonded_atoms_when_clean_eV": -1.77, "largest_move_of_a_slab_atom_Å": 0.06, "wavenumbers_cm-1": "136 138 321 396 400 1863", "poses_and_their_eV_above_it_on_the_structures_mesh": [["Al to 3 Rh", 0.0], ["Al to 3 Rh", 0.04]], "structure_Å": "Al1 0.00 0.00 1.91; H2 0.00 0.00 3.50; Rh(s) -0.01 1.61 0.04; Rh(s) 1.39 -0.80 0.03; Rh(s) -1.40 -0.80 0.04"}, "run_times": ["a search for a fragment's poses with the learned potential PET-MAD (66 atoms): 151 s on 16 vCPUs (Intel Xeon).", "relaxations with a learned potential, and not DFT (66 atoms): 4 s on one shared H100.", "rev-vdW-DF2 relaxation of a slab, 3 runs (64 to 66 atoms): 27 to 180 s each on 16 vCPUs (AMD EPYC, Intel Xeon).", "rev-vdW-DF2 single point on a slab, with a search for lower electronic states, 3 runs (64 to 66 atoms): 21 to 254 s each on 16 vCPUs (AMD EPYC).", "r²SCAN+rVV10 single point on a slab, with a search for lower electronic states, 2 runs (64 to 66 atoms): 103 to 135 s each on 16 vCPUs (AMD EPYC).", "optB88-vdW single point on a slab, with a search for lower electronic states, 2 runs (64 to 66 atoms): 41 to 43 s each on 16 vCPUs (AMD EPYC).", "RPBE single point on a slab, with a search for lower electronic states, 2 runs (64 to 66 atoms): 26 to 37 s each on 16 vCPUs (AMD EPYC).", "rev-vdW-DF2 force constants of an adsorbate by finite differences in the DFT code (66 atoms): 136 s on 16 vCPUs (AMD EPYC)."]}